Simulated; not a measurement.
{"formula": "Sr3AsN", "space_group": "Pnma", "property": "effective masses", "method": {"name": "r²SCAN+rVV10 without spin–orbit coupling or phonons, as the bare bands' conductivity masses, averaged over each edge's carriers at 300 K", "program": "Our DFT code and BoltzTraP2 26.3.1", "known_error": "In our tests against HSE06 with spin–orbit coupling, r²SCAN's mean masses were 8% off for the electrons of 12 semiconductors and 13% off for the holes of nine, which were mostly too light."}, "notes": ["A carrier's mass is the harmonic mean over directions.", "The distance to the next band is the least at one k-point, among the states within 0.1 eV of the edge.", "The remaining notes are on the crystal's structure and ground state.", "The gap in r²SCAN+rVV10 is typically 20 to 30% too narrow, by our tests."], "structure": {"cell": {"a": 7.204, "b": 10.139, "c": 7.126}, "sites": [["Sr", "4c", 0.0159, 0.25, 0.0636], ["Sr", "8d", 0.21, 0.0336, 0.7096], ["As", "4c", 0.4642, 0.25, 0.9929], ["N", "4a", 0, 0, 0]], "relaxed_in": "r²SCAN+rVV10", "starting_structure": "a calculated one from the Open Quantum Materials Database"}, "values": {"electron_mass_mₑ": 0.54, "electron_masses_by_direction_mₑ": {"along b": 0.36, "along a": 0.62, "along c": 0.82}, "electron_density_of_states_mass_mₑ": 0.55, "effective_density_of_conduction_states_at_300_K_per_cm3": 1e+19, "conduction_bottom_at": "Γ", "distance_to_the_next_conduction_band_eV": 0.08, "hole_mass_mₑ": 0.92, "hole_masses_by_direction_mₑ": {"along b": 0.82, "along a": 0.9, "along c": 1.1}, "hole_density_of_states_mass_mₑ": 1.5, "effective_density_of_valence_states_at_300_K_per_cm3": 4.5e+19, "valence_top_at": "Γ", "distance_to_the_next_valence_band_eV": 0.0}, "ground_state": {"method": "r²SCAN+rVV10", "program": "our DFT code", "energy_above_hull_meV_per_atom": 0, "magnetic_order": "none"}, "notes_on_the_results": {"notes": ["The remaining notes are on the crystal's structure and ground state.", "An estimate puts this formula's other structure higher. It rests on a stored DFT result in VASP's r²SCAN+rVV10, shifted by a fit to the scale of our DFT code's r²SCAN+rVV10. Only the shift depends on a structure that a learned potential relaxed."]}, "run_times": {"this_property": ["Our DFT code, r²SCAN+rVV10 single point with band energies, 6 runs (20 atoms, 24 k-points): from 10 s (bands at 26 k-points) to 35 s (bands at 320 k-points) on 16 vCPUs (AMD EPYC), summing to 2.6 min.", "BoltzTraP2, band interpolation and Boltzmann transport (20 atoms, 9 bands, 576 irreducible k-points): 9 s on 4 vCPUs (AMD EPYC).", "Together these used 42 vCPU-minutes."]}}